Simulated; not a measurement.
{"formula": "ScAs3S6", "space_group": "P2_1/m", "property": "spin–orbit splittings at the band edges", "method": {"name": "r²SCAN with spin–orbit coupling", "program": "dft", "known_error": "In our tests on 11 semiconductors with no atom heavier than tellurium, r²SCAN's split-off energies were typically 5% under the measured ones (in Carrier and Wei, arXiv:cond-mat/0403409), while its gaps are usually too narrow, and its spin splittings have had only one test against measurement (Sakano et al., arXiv:1205.3005)."}, "notes": ["The bands, and so the gap, were made self-consistent with spin–orbit coupling, with no atom moved.", "The crystal has an inversion, which with time reversal keeps every level twofold, so no band's spins are split.", "Coordinates of k are in the reciprocal axes of the conventional cell."], "caution": "The crystal's structure or ground state is in some doubt; see the notes after the results.", "structure": {"cell": {"a": 10.921, "b": 3.531, "c": 11.407, "beta": 101.94}, "sites": [["Sc", "2e", 0.1827, 0.25, 0.0266], ["As", "2e", 0.3308, 0.25, 0.426], ["As", "2e", 0.6021, 0.25, 0.1546], ["As", "2e", 0.9607, 0.25, 0.72], ["S", "2e", 0.1191, 0.25, 0.4318], ["S", "2e", 0.2558, 0.25, 0.7905], ["S", "2e", 0.6226, 0.25, 0.4379], ["S", "2e", 0.6296, 0.25, 0.9642], ["S", "2e", 0.7835, 0.25, 0.7922], ["S", "2e", 0.9636, 0.25, 0.1042]], "relaxed_in": "r²SCAN+rVV10", "starting_structure": "a guess, made by putting other elements into a known structure and scaling its cell"}, "values": {"r²SCAN_gap_without_the_coupling_eV": 0.78, "r²SCAN_gap_with_the_coupling_eV": 0.78, "valence_top_at": "near k = (0.12, 0, 0.12)", "conduction_bottom_at": "near k = (0.19, 0, 0.21)", "valence_spin_splitting_meV": 0, "valence_spin_splitting_coefficient_α_eV_Å": 0, "conduction_spin_splitting_meV": 0, "conduction_spin_splitting_coefficient_α_eV_Å": 0}, "ground_state": {"method": "r²SCAN+rVV10", "program": "dft", "energy_above_hull_meV_per_atom": 63, "magnetic_order": "none"}, "notes_on_the_results": {"notes": ["Without the coupling, neither edge is a threefold level that lies clear of the other bands, so no split-off energy is given.", "The remaining notes are on the crystal's structure and ground state.", "At its size, the gap in r²SCAN+rVV10 is typically 20 to 40% too narrow, by our tests, and can be under half the real one."]}, "run_times": {"this_property": ["r²SCAN single point (20 atoms, 24 k-points): 11 s on 4 vCPUs (AMD EPYC).", "r²SCAN single point (20 atoms, 96 k-points): 8 s on 16 vCPUs (AMD EPYC).", "r²SCAN single point with band energies, 3 runs (20 atoms, 56 k-points): from 7 s (bands at 12 k-points) to 19 s (bands at 111 k-points) on 16 vCPUs (AMD EPYC), summing to 34 s.", "r²SCAN+SOC single point with band energies (20 atoms, 32 k-points, with a search for the band edges over many further k-points): 25 s on 16 vCPUs (AMD EPYC).", "Together these used 19 vCPU-minutes."]}}